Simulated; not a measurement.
{"formula": "Sr5NpN5", "space_group": "C2", "property": "band gap", "method": {"name": "HSE06, without phonons or spin–orbit coupling", "program": "dft", "known_error": "We have no test on such magnets, and in our tests on four magnetic dioxides of actinides HSE06 missed the measured gap by 0.3 eV on average."}, "notes": ["Whether the gap is direct is judged in the zone of the magnetic cell, which is twice as large as the crystal's primitive cell and folds its bands.", "Spin–orbit coupling, which is left out, splits a partly filled f shell, and may change this gap markedly.", "The remaining notes are on the crystal's structure and ground state.", "A partly filled 5f shell has several states in r²SCAN, and a calculation can end in one that is up to 0.1 eV per atom above the lowest, with another gap and another ranking of the magnetic orders.", "The ground state's moments on neptunium are the spins alone, without the orbital moments that spin–orbit coupling brings. The real moments on neptunium, and their order, may be quite different, or they may vanish.", "r²SCAN puts the filled 5f levels of neptunium too high and the empty ones too low, so the real gap may be much wider than r²SCAN's.", "r²SCAN can choose the wrong magnetic order, or give one to a crystal that really has none."], "structure": {"cell": {"a": 11.64, "b": 5.275, "c": 7.319, "beta": 108.68}, "sites": [["Sr", "2a", 0, 0, 0], ["Sr", "4c", 0.1695, 0.5015, 0.3458], ["Sr", "4c", 0.1756, 0.5037, 0.8125], ["Np", "2b", 0, 0.9873, 0.5], ["N", "2b", 0, 0.5672, 0.5], ["N", "4c", 0.1411, 0.0052, 0.782], ["N", "4c", 0.137, 0.0025, 0.358]], "relaxed_in": "r²SCAN", "starting_structure": "a calculated one from the Alexandria database"}, "values": {"band_gap_eV": 1.52, "gap_type": "indirect", "least_direct_gap_eV": 1.56, "band_gap_with_spin_orbit_eV": null}, "ground_state": {"method": "r²SCAN", "program": "dft", "energy_above_hull_meV_per_atom": 40, "band_gap_eV": 1.14, "band_gap_with_spin_orbit_eV": 1.1, "magnetic_order": "antiferromagnetic"}, "notes_on_the_results": {"notes": ["HSE06 with spin–orbit coupling isn't set up here for magnets. The change that the coupling makes in r²SCAN would leave a gap of 1.48 eV, but what it does to this partly filled shell there needn't hold in HSE06."]}, "run_times": {"this_property": ["HSE06 single point with band energies (22 atoms, 24 k-points, bands at 9 k-points, spin-polarised): 16 min on 32 vCPUs (Intel Xeon).", "PBEsol+U single point, 2 runs (22 atoms, 8 k-points, spin-polarised): 35 to 80 s each on 4 vCPUs (Intel Xeon).", "PBEsol+U search for the lowest filling of the orbitals (22 atoms, 8 k-points, spin-polarised, light settings): 75 s on 4 vCPUs (Intel Xeon).", "HSE06 single point (22 atoms, 24 k-points, spin-polarised): 5.5 min on 32 vCPUs (Intel Xeon).", "Together these used 12 vCPU-hours."]}}